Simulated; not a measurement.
{"property": "formation energy and charge levels of a defect in a 2D semiconductor or insulator", "host": "monolayer h-BN (honeycomb)", "formula": "BN", "defect": "Ru on a site of N", "symbol": "Ru_N", "series": ["Atoms on a site of N, in monolayer h-BN, with what is put in changing", "Monolayers with Ru on the site of an anion, with the host changing"], "method": "Plane-wave PAW DFT in our DFT code, on a free-standing monolayer that repeats only in its plane, with no symmetry and no vibrations. r²SCAN+rVV10 made 59 rough relaxations in a cell of 50 sites at one k-point, from different sites, remade bonds, random moves and net spins, and from the lowest neutral shapes among 120 relaxations in the learned potential PET-MAD and in another. r²SCAN+rVV10 relaxed the lowest few at each charge in the main cell of 162 sites at Γ, and HSE06, which has no dispersion here, relaxed the lowest few of those, and each charge's shape at the next. r²SCAN+rVV10 also tried HSE06's lowest. rev-vdW-DF2 relaxed only r²SCAN+rVV10's lowest, or failing that HSE06's. Each of these three functionals has its own lattice, which is held. Forces were brought under 0.025 eV/Å. The charges from −2 to +2 were tried. The screened hybrid is a single point on HSE06's structure. It is r²SCAN with a share of exact exchange that follows the sheet's calculated screening, from 18% at short range to 100% at long range. Spin–orbit coupling is only in the values that name it, which are single points with any moment along the normal. Each listed charge's lowest state in the main cell was tested by our DFT code's search for lower electronic states. A charged cell is corrected to a lone defect by our own form of the dielectric-slab correction (after Komsa and others, Phys. Rev. X 4, 031044), with r²SCAN+rVV10's static polarisabilities and the far atoms' potentials.", "lab_check_and_known_error": "This kind missed its lab check for levels, sites and ionisation energies, and passed it for the type of doping. The levels were measured by tunnelling in Mo and W dichalcogenides on substrates, while these sheets are free, and are themselves uncertain by 0.1 to 0.35 eV. With spin–orbit shifts added, HSE06's one-electron levels missed 21 measured depths by 0.30 eV on average (14% of the gap, against a mark of 10%), mostly by being shallower, and ordered 87% of clearly different pairs rightly. Its charge transition levels missed 12 by 0.29 eV (15%), the screened hybrid's by 0.27 (14%), and both ordered only 55% rightly. HSE06 had the measured type of doping in 24 of 26 cases, and the site, shape or spin in 10 of 14, some of them measured on thicker crystals, and two hosts' ionisation energies missed by 3% on average. Before doubtful measurements were set aside those were 25 of 29, 10 of 15 and, for three hosts, 6%. No formation energy was checked against a measurement. In r²SCAN+rVV10, and mostly in Mo and W dichalcogenides, a cell about twice as large moved formation energies and levels by 0.02 eV on average (under 1% of the mean energy or gap), though a shallow carrier's can move by 0.2. In that functional VASP repeated 49 formation energies to 0.02 eV on average (0.7% of their mean size), and 99 levels to under 0.01 eV (0.3% of the gap). In 59 cases from across this kind, a search with three times the starts found an HSE06 state that was over 0.1 eV lower (4% of a typical gap) at 10 of 195 charges, by up to 0.85 eV, though at none in a Mo or W dichalcogenide.", "definitions": "A defect counts as named while its guests stay near their sites and no other atom leaves its own by most of a bond. Other defects of the same atoms, such as swaps, weren't searched in full. Charge transition levels are thermodynamic, between the lowest shapes and spins found at each charge, and include the weakly screened energy of charging a sheet in vacuum. Of the band gaps, only the screened hybrid's and G₀W₀'s have that energy too, so a level just beyond another method's edge (a negative depth) can be inside a free sheet's gap. The screened hybrid's depths can be a few tenths of an eV too large, as its gap is mostly wider than G₀W₀'s and lacks spin–orbit coupling. A substrate or a dielectric would narrow the gap, and make donors and acceptors shallower. A carrier spreads over the cell if its mean weight on the outer half of the atoms is over 60% of that on all. A charge that is only such a carrier isn't counted, and a method that doesn't hold a charge has no value for its levels. A defect that is positive at mid-gap acts as a donor, and one that is negative as an acceptor, while a neutral one may still be a deep trap. There two charges are given where a level lies within 0.1 eV, and a neutral defect's spread carrier counts as given up. The screening length is 2π times the in-plane polarisability. One-electron levels are Kohn–Sham eigenvalues above that method's valence band, aligned by the far atoms with no charge correction. They're among the ten bands on either side of the last filled one, less those that spread over the cell. Without spin or spin–orbit coupling each holds two electrons. HSE06's solid reservoirs have r²SCAN+rVV10's cells, which are scaled to its own minimum unless they hold layers, chains or molecules. In a limit that is rich in one of the host's elements, the monolayer sets the other's, and no further compound is considered. A method in which the monolayer is unstable against its elements has no such limits. Heights count from the bent sheet, and nearest atoms are in Å from the defect's middle, with z along the normal. Moments are Hirshfeld's. A small v is a vacancy.", "notes": ["The bottom of this sheet's conduction band is a weakly bound state near the vacuum level, so depths from it are less sure.", "HSE06 suits metals poorly, so its formation energies that rest on metallic Ru are less sure, though the levels don't rest on that. In HSE06, r²SCAN+rVV10 and rev-vdW-DF2 that metal has a cohesion of about 5.3, 6.7 and 7.2 eV an atom.", "Ru_N(+1) bends or strains the whole cell, so its energy depends on the cell's size.", "Ru_N(-1) bends or strains the whole cell, so its energy depends on the cell's size.", "At the charge +2, HSE06 didn't hold a further hole at the defect.", "At the charge -2, r²SCAN+rVV10 didn't hold a further electron at the defect."], "host_values": {"lattice_constants_Å": {"HSE06": [2.495], "r²SCAN+rVV10": [2.499], "rev-vdW-DF2": [2.509]}, "bonds_in_HSE06_Å": {"B–N": [1.44]}, "band_gap_eV": {"HSE06": 5.67, "screened hybrid": 7.72, "r²SCAN+rVV10": 5.21, "rev-vdW-DF2": 4.36, "r²SCAN+rVV10 with spin–orbit coupling": 5.21, "G₀W₀ from r²SCAN, on HSE06's structure": 7.34}, "valence_band_from_the_vacuum_eV": {"HSE06": -6.57, "screened hybrid": -7.85, "r²SCAN+rVV10": -6.04, "rev-vdW-DF2": -5.97, "r²SCAN+rVV10 with spin–orbit coupling": -6.04}, "static_screening_length_in_r²SCAN+rVV10_Å": 8.6, "formation_energy_eV_per_formula_unit": {"HSE06": -2.67, "r²SCAN+rVV10": -2.69, "rev-vdW-DF2": -2.55}}, "formation_energy_when_neutral_eV": {"caution": "Some of these results are doubtful; see the notes after them.", "from hcp Ru and N₂ gas": {"HSE06": 7.7, "r²SCAN+rVV10": 8.44, "rev-vdW-DF2": 8.27}, "on the two limits": "They are lower bounds, since a guest's own compounds with the host's elements may form first, which can raise them by several eV.", "B-rich, with Ru from hcp Ru": {"HSE06": 5.03, "r²SCAN+rVV10": 5.75, "rev-vdW-DF2": 5.72}, "N-rich, with Ru from hcp Ru": {"HSE06": 7.7, "r²SCAN+rVV10": 8.44, "rev-vdW-DF2": 8.27}, "notes_on_the_results": {"caution": ["The defect bends or strains the whole cell, so its energies depend on the cell's size, and a substrate would change them."]}}, "charge_with_the_Fermi_level_at_mid_gap": {"HSE06": "0", "screened hybrid": "0", "r²SCAN+rVV10": "0", "rev-vdW-DF2": "0"}, "charges_stable_within_the_gap": {"HSE06": [1, 0, -1], "screened hybrid": [1, 0, -1]}, "charge_transition_levels": [{"transition": "(+1/0)", "from_the_vacuum_eV": {"HSE06": -5.75, "screened hybrid": -5.75, "r²SCAN+rVV10": -5.74, "rev-vdW-DF2": -6.03, "r²SCAN+rVV10 with spin–orbit coupling": -5.74}, "above_the_valence_band_eV": {"HSE06": 0.82, "screened hybrid": 2.1, "r²SCAN+rVV10": 0.3, "rev-vdW-DF2": -0.06, "r²SCAN+rVV10 with spin–orbit coupling": 0.3}, "below_the_conduction_band_eV": {"HSE06": 4.84, "screened hybrid": 5.62, "r²SCAN+rVV10": 4.9, "rev-vdW-DF2": 4.42, "r²SCAN+rVV10 with spin–orbit coupling": 4.9}}, {"transition": "(0/-1)", "from_the_vacuum_eV": {"HSE06": -2.71, "screened hybrid": -2.69, "r²SCAN+rVV10": -2.84, "rev-vdW-DF2": -3.23, "r²SCAN+rVV10 with spin–orbit coupling": -2.83}, "above_the_valence_band_eV": {"HSE06": 3.85, "screened hybrid": 5.16, "r²SCAN+rVV10": 3.21, "rev-vdW-DF2": 2.74, "r²SCAN+rVV10 with spin–orbit coupling": 3.21}, "below_the_conduction_band_eV": {"HSE06": 1.81, "screened hybrid": 2.56, "r²SCAN+rVV10": 2.0, "rev-vdW-DF2": 1.62, "r²SCAN+rVV10 with spin–orbit coupling": 2.0}}], "agreement_of_the_methods": "HSE06, r²SCAN+rVV10 and rev-vdW-DF2 agree on the sign of the formation energy from the elements, and span 0.74 eV, or 9% of the largest. HSE06, screened hybrid, r²SCAN+rVV10 and rev-vdW-DF2 agree on its charge at mid-gap. From the vacuum, the 4 functionals' (+1/0) levels span 0.29 eV, or 5% of HSE06's gap. From the vacuum, the 4 functionals' (0/-1) levels span 0.54 eV, or 10% of HSE06's gap.", "states": [{"charge": 1, "method": "HSE06", "net_spin_μB": 2, "structure": "One Ru lies 1.50 Å along the normal and 0.22 Å sideways from a site of N, with 3 B at 2.01 (×2) and 2.16 Å. The sheet bends by 0.6 Å across the cell.", "largest_moments_μB": ["Ru 1.76", "N 0.05", "N 0.05"], "Bader_charges_e": ["Ru -0.15"], "one_electron_levels_in_the_gap_eV": {"HSE06": ["3.00: up, empty, 60% on Ru, 30% on B, 11% on N", "4.26: up, empty, 45% on Ru, 36% on B, 18% on N", "4.33: up, empty, 43% on B, 37% on Ru, 20% on N", "5.01: up, empty, 54% on B, 27% on Ru, 20% on N", "1.98: down, empty, 66% on Ru, 20% on B, 14% on N", "2.05: down, empty, 79% on Ru, 11% on B, 9% on N", "3.43: down, empty, 68% on Ru, 24% on B, 8% on N", "4.60: down, empty, 46% on Ru, 35% on B, 19% on N", "4.69: down, empty, 49% on B, 30% on Ru, 21% on N", "5.21: down, empty, 48% on B, 31% on Ru, 22% on N"], "r²SCAN+rVV10 with spin–orbit coupling": ["0.86: empty", "0.98: empty", "2.38: empty", "2.78: empty", "3.55: empty", "3.71: empty", "3.88: empty", "4.05: empty", "4.42: empty", "4.61: empty", "5.02 (×2): empty", "5.06 (×2): empty", "5.19 (×2): empty"]}, "charge_correction_eV": 0.95, "nearest_atoms": ["Ru 0.00 0.11 1.99", "B 0.00 -1.60 0.68", "B 1.38 0.63 0.62", "B -1.38 0.63 0.62", "N 1.25 -2.26 0.48", "N -1.25 -2.26 0.48", "N 2.53 -0.11 0.31", "N -2.53 -0.11 0.31", "N -1.26 2.05 0.49", "N 1.26 2.05 0.49", "B 0.00 2.78 0.45", "B 2.52 -1.56 0.34", "B -2.52 -1.56 0.34"]}, {"charge": 0, "method": "HSE06", "net_spin_μB": 1, "structure": "One Ru lies 1.50 Å along the normal and 0.06 Å sideways from a site of N, with 3 B at 1.98 (×2) and 2.04 Å. The sheet bends by 0.7 Å across the cell.", "largest_moments_μB": ["Ru 0.95"], "Bader_charges_e": ["Ru -0.46"], "one_electron_levels_in_the_gap_eV": {"HSE06": ["0.69: up, filled, 76% on Ru, 13% on N, 11% on B", "0.73: up, filled, 52% on Ru, 24% on B, 24% on N", "4.33: up, empty, 66% on Ru, 26% on B, 8% on N", "5.42 (×2): up, empty, 39% on B, 39% on Ru, 22% on N", "1.06 (×2): down, filled, 66% on Ru, 18% on B, 16% on N", "3.56: down, empty, 72% on Ru, 19% on B, 9% on N", "4.55: down, empty, 71% on Ru, 22% on B, 7% on N", "5.47: down, empty, 39% on B, 38% on Ru, 22% on N"], "r²SCAN+rVV10 with spin–orbit coupling": ["0.09: filled", "0.69: filled", "0.91: filled", "1.02: filled", "1.25: filled", "2.32: empty", "3.67: empty", "3.88: empty", "4.66: empty", "4.75: empty", "4.80: empty", "5.02: empty"]}, "nearest_atoms": ["Ru 0.00 0.03 2.14", "B 0.00 -1.53 0.82", "B -1.37 0.73 0.89", "B 1.37 0.72 0.89", "N 1.25 -2.20 0.50", "N -1.25 -2.20 0.51", "N -1.26 2.14 0.54", "N 1.26 2.14 0.54", "N 2.54 -0.03 0.52", "N -2.54 -0.03 0.52", "B 0.00 2.84 0.47", "B 2.51 -1.47 0.44", "B -2.51 -1.47 0.45"]}, {"charge": -1, "method": "HSE06", "net_spin_μB": 0, "structure": "One Ru lies 1.48 Å along the normal from a site of N, with 3 B at 1.93 Å. The sheet bends by 0.8 Å across the cell.", "Bader_charges_e": ["Ru -0.78"], "one_electron_levels_in_the_gap_eV": {"HSE06": ["0.52 (×2): filled, 51% on N, 36% on B, 13% on Ru", "0.99 (×2): filled, 45% on Ru, 32% on B, 24% on N", "2.46: filled, 52% on Ru, 32% on B, 16% on N", "2.81 (×2): filled, 75% on Ru, 16% on B, 9% on N", "5.54: empty, 50% on Ru, 28% on B, 21% on N"], "r²SCAN+rVV10 with spin–orbit coupling": ["0.46 (×2): filled", "0.53 (×2): filled", "0.97 (×2): filled", "1.00 (×2): filled", "2.26 (×2): filled", "2.79 (×2): filled", "2.90 (×2): filled", "4.89 (×2): empty"]}, "charge_correction_eV": 0.89, "nearest_atoms": ["Ru 0.00 0.00 2.25", "B -1.31 0.76 1.05", "B 1.31 0.76 1.05", "B 0.00 -1.52 1.05", "N -1.26 2.18 0.61", "N 2.52 0.00 0.61", "N 1.26 2.18 0.61", "N -2.52 0.00 0.62", "N 1.26 -2.19 0.62", "N -1.26 -2.19 0.62", "B 0.00 2.87 0.52", "B 2.49 -1.44 0.53", "B -2.49 -1.44 0.53"]}], "run_times": ["r²SCAN+rVV10 single point in our DFT code (50 atoms): 9 s on 4 vCPUs (AMD EPYC).", "r²SCAN+rVV10 rough relaxations of the search, up to eight in turn, in our DFT code, 16 runs (50 atoms): 35 to 3,012 s each on 4 vCPUs (AMD EPYC 9755).", "relaxations with a learned potential, and not DFT (50 atoms): 3 s on one shared H100.", "relaxations with the learned potential PET-MAD, and not DFT (50 atoms): 154 s on 16 vCPUs (AMD EPYC).", "r²SCAN+rVV10 single point in our DFT code, 5 runs (162 atoms): 28 to 131 s each on 16 vCPUs (AMD EPYC, AMD EPYC 9755, Intel Xeon 6975P-C).", "r²SCAN+rVV10 relaxation in our DFT code, 6 runs (162 atoms): 98 to 1,549 s each on 16 vCPUs (AMD EPYC 9755, Intel Xeon 6975P-C).", "HSE06 single point in our DFT code (162 atoms): 16 s on one H200.", "HSE06 relaxation in our DFT code, 6 runs (162 atoms): 13 to 29 s each on one H100.", "HSE06 search for a lower electronic state in our DFT code, 3 runs (162 atoms): 37 to 46 s each on one H100.", "r²SCAN+rVV10 search for a lower electronic state in our DFT code, 3 runs (162 atoms): 298 to 571 s each on 16 vCPUs (Intel Xeon 6975P-C).", "screened hybrid single point in our DFT code (162 atoms): 33 s on one H200.", "screened hybrid single point with a search for a lower electronic state in our DFT code, 3 runs (162 atoms): 51 to 131 s each on one H100.", "rev-vdW-DF2 single point in our DFT code (162 atoms): 27 s on 16 vCPUs (AMD EPYC).", "rev-vdW-DF2 relaxation with a search for a lower electronic state in our DFT code, 3 runs (162 atoms): 125 to 538 s each on 16 vCPUs (AMD EPYC 9755, Intel Xeon 6975P-C).", "r²SCAN+rVV10 spin–orbit single point in our DFT code (162 atoms): 14 s on one H200.", "r²SCAN+rVV10 spin–orbit single point with a search for a lower electronic state in our DFT code, 3 runs (162 atoms): 17 to 38 s each on one H100."]}